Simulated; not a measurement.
{"formula": "YScZr", "space_group": "C2/m", "property": "relaxed structure and formation energy", "method": {"name": "r²SCAN", "program": "dft", "known_error": "On alloys and other crystals with few anions or none in our tests, it missed measured formation enthalpies by 0.05 eV per atom and volumes by 1.5% on average. Its competing phases and elements may have used any of our builds. Put on one zero, their energies agreed within 0.13 meV per atom in nine of ten, but about one magnetic run in fifty ended in another state."}, "notes": ["A learned potential took the relaxation's first steps, and DFT finished it. No distortion of lower symmetry was looked for, except any that an order of spins or orbitals brings, so the crystal may be unstable against one.", "The hull is built from a list of measured and predicted phases of these elements, in the same method. Most of those were relaxed by a learned potential and then loosely by DFT, which in a few left the potential's cell as it was.", "In our tests the cohesive energies of 22 transition metals missed by 0.4 eV per atom on average, and a compound carries its elements' errors in proportion.", "The states at the Fermi level are averaged over about 0.1 eV.", "The formation energy is relative to hcp Y (ferromagnetic in r²SCAN, unlike the real metal; the moments lower that metal by about 40 meV per Y atom), hcp Sc (ferromagnetic in r²SCAN, unlike the real metal; the moments lower that metal by about 40 meV per Sc atom) and ω-Zr (lower in r²SCAN than its usual form).", "Our list of phases has no other structure of this formula, so none was compared."], "caution": "Some of these results are doubtful; see the notes after them.", "values": {"formation_energy_eV_per_atom": 0.1, "energy_above_hull_meV_per_atom": 107, "cohesive_energy_eV_per_atom": 4.51, "band_gap_eV": 0.0, "states_at_fermi_level_per_eV_per_atom": 1.11, "unenhanced_sommerfeld_coefficient_mJ_per_K2_per_mol_of_atoms": 2.61, "density_g_per_cm3": 4.66, "volume_Å3_per_atom": 26.73, "magnetic_order": "antiferromagnetic", "kind_of_order_is_decided_in_this_method": true, "net_moment_μB_per_formula_unit": 0.0, "dimensions_of_bonding": 3, "is_polar": false, "nearest_neighbours_Å": {"Sc–Zr": 3.15, "Y–Sc": 3.34}, "neighbours": {"Y": "5 Sc (1 at 3.34, 2 at 3.43 and 2 at 3.69 Å), 5 Y (2 at 3.34, 1 at 3.38 and 2 at 3.52 Å) and 2 Zr at 3.35 Å [cuboctahedron]", "Sc": "5 Zr (2 at 3.15 and 3 at 3.27 Å), 5 Y (1 at 3.34, 2 at 3.43 and 2 at 3.69 Å) and 2 Sc at 3.34 Å [cuboctahedron]", "Zr": "5 Sc (2 at 3.15 and 3 at 3.27 Å), 5 Zr (2 at 3.20, 2 at 3.34 and 1 at 3.37 Å) and 2 Y at 3.35 Å [cuboctahedron]"}, "lowest_mixture_of_other_formulas": [{"formula": "ScZr8", "space_group": "P6/mmm", "share_of_atoms": 0.375, "formation_energy_eV_per_atom": -0.02, "structure_is_by_analogy": true}, {"formula": "Y", "share_of_atoms": 0.333}, {"formula": "Sc", "share_of_atoms": 0.292}], "energy_above_that_mixture_meV_per_atom": 107}, "structure": {"cell": {"a": 11.001, "b": 3.338, "c": 9.643, "beta": 115.05}, "sites": [["Y", "4i", 0.1686, 0, 0.0976], ["Sc", "4i", 0.497, 0, 0.7229], ["Zr", "4i", 0.1688, 0, 0.5745]], "relaxed_in": "r²SCAN", "before_relaxation": {"source": "a calculated one from the Alexandria database", "space_group": "C2/m", "cell": {"a": 10.92, "b": 3.325, "c": 9.542, "beta": 114.76}, "sites": [["Y", "4i", 0.1691, 0, 0.0981], ["Sc", "4i", 0.4977, 0, 0.7252], ["Zr", "4i", 0.1657, 0, 0.5749]]}}, "notes_on_the_results": {"notes": ["Only some starts reach its moments, and DFT often gives such a metal moments that the real one lacks, so this one's may not be real."]}, "run_times": {"relaxation_and_ground_state": ["The learned potential PET-MAD, first guess at the structure, which DFT may not use (6 atoms): 13 s on 4 vCPUs (AMD EPYC).", "r²SCAN single point, 16 runs (6 atoms): from 10 s (240 k-points, light settings) to 69 s (240 k-points, spin-polarised, light settings) on 4 vCPUs (AMD EPYC), summing to 8.2 min.", "r²SCAN single point, 5 runs (spin-polarised): from 13 s (12 atoms, 120 k-points, light settings) to 52 s (6 atoms, 625 k-points) on 16 vCPUs, summing to 2.3 min.", "r²SCAN relaxation, 3 runs (6 atoms, 288 k-points, spin-polarised): from 38 s (6 steps) to 59 s (5 steps) on 16 vCPUs (AMD EPYC), summing to 2.5 min.", "r²SCAN single point with band energies (6 atoms, 625 k-points, bands at 420 k-points, spin-polarised): 59 s on 16 vCPUs (AMD EPYC).", "Together these used 2.1 vCPU-hours."]}}